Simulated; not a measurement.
{"formula": "C11H12Cl2", "space_group": "P-1", "property": "effective masses", "method": {"name": "r²SCAN+rVV10 without spin–orbit coupling or phonons, as the bare bands' conductivity masses, averaged over each edge's carriers at 300 K", "program": "The DFT code and BoltzTraP2 26.3.1"}, "notes": ["A carrier's mass is the harmonic mean over directions.", "The distance to the next band is the least at one k-point, among the states within 0.1 eV of the edge.", "Values are capped at 50 mₑ. A heavier mass is only rough, and the interpolation's noise can make it far too light.", "Coordinates of k are in the reciprocal axes of the conventional cell.", "The remaining notes are on the crystal's structure and ground state.", "In a crystal of molecules, the gap in r²SCAN+rVV10 was typically 35 to 45% narrower than by G₀W₀ in our tests."], "structure": {"cell": {"a": 6.572, "b": 8.931, "c": 9.368, "alpha": 94.99, "beta": 106.88, "gamma": 102.8}, "sites": [["C", "2i", 0.0012, 0.224, -0.004], ["C", "2i", 0.2051, 0.3097, 0.1215], ["C", "2i", 0.2158, 0.2879, 0.9678], ["C", "2i", 0.2138, 0.023, 0.3816], ["C", "2i", 0.2301, 0.6597, 0.5673], ["C", "2i", 0.2683, 0.4405, 0.2502], ["C", "2i", 0.2721, 0.1567, 0.5117], ["C", "2i", 0.2732, 0.7921, 0.6953], ["C", "2i", 0.3371, 0.2936, 0.2715], ["C", "2i", 0.3409, 0.1803, 0.3769], ["C", "2i", 0.4568, 0.7484, 0.6558], ["H", "2i", 0.0579, 0.9011, 0.0154], ["H", "2i", 0.0433, -0.0175, 0.3106], ["H", "2i", 0.1254, 0.7152, 0.0425], ["H", "2i", 0.1375, 0.459, 0.2925], ["H", "2i", 0.1399, 0.2048, 0.5252], ["H", "2i", 0.1627, 0.6801, 0.4526], ["H", "2i", 0.1758, 0.5413, 0.5854], ["H", "2i", 0.2348, 0.8988, 0.6633], ["H", "2i", 0.2451, 0.7632, 0.7991], ["H", "2i", 0.3015, 0.9331, 0.4004], ["H", "2i", 0.3926, 0.5443, 0.2521], ["H", "2i", 0.3965, 0.1547, 0.6164], ["Cl", "2i", 0.2357, 0.4457, 0.8669], ["Cl", "2i", 0.3602, 0.1548, 0.9227]], "relaxed_in": "r²SCAN+rVV10", "starting_structure": "a measured one from the Crystallography Open Database"}, "values": {"electron_mass_mₑ": 5.3, "electron_masses_by_direction_mₑ": {"at 2° from [1−10]": 2.0, "at 23° from [110]": 19, "at 12° from the normal to the ab plane": "over 50"}, "electron_density_of_states_mass_mₑ": 9.2, "effective_density_of_conduction_states_at_300_K_per_cm3": 7e+20, "conduction_bottom_at": "near k = (0.21, 0.33, −0.4)", "distance_to_the_next_conduction_band_eV": 0.11, "hole_mass_mₑ": 7.7, "hole_masses_by_direction_mₑ": {"at 13° from [01−1]": 3.8, "at 11° from a": 9.2, "at 15° from [111]": "over 50"}, "hole_density_of_states_mass_mₑ": 8.6, "effective_density_of_valence_states_at_300_K_per_cm3": 6.3e+20, "valence_top_at": "zone-boundary point k = (0.5, 0, −0.5)", "distance_to_the_next_valence_band_eV": 0.03}, "ground_state": {"method": "r²SCAN+rVV10", "program": "dft", "energy_above_hull_meV_per_atom": 349, "magnetic_order": "none"}, "notes_on_the_results": {"notes": ["Electrons, whose edge lies at a point near k = (0.21, 0.33, −0.4): 1.99 mₑ at 2° from [1−10], 18.6 at 23° from [110] and 76 at 12° from the normal to the ab plane, with a harmonic mean of 5.27. Their density-of-states mass, with all bands and valleys, is 9.24 mₑ. At the edge's own wavevector, the next band lies 0.34 eV higher. Among the states within 0.1 eV of the edge, that vertical distance falls to about 0.11 eV.", "The remaining notes are on the crystal's structure and ground state.", "Its volume ends 6% smaller than in the measured structure from which it began. The calculation leaves out thermal and zero-point expansion."], "on_the_method": {"known_error": "We have no test on crystals of molecules or on bands as narrow as its electrons' and holes', whose masses depend strongly on the functional, and whose real carriers often hop as small polarons."}}, "run_times": {"this_property": ["r²SCAN+rVV10 single point with band energies, 6 runs (50 atoms, 24 k-points): from 10 s (bands at 1 k-point) to 78 s (bands at 320 k-points) on 16 vCPUs (Intel Xeon), summing to 3.9 min.", "BoltzTraP2, band interpolation and Boltzmann transport (50 atoms, 10 bands, 564 irreducible k-points): 5 s on 4 vCPUs (AMD EPYC).", "Together these used 63 vCPU-minutes."]}}